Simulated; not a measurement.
{"formula": "C16H16CuN2O5", "space_group": "P-1", "property": "magnetic ground state among collinear orders", "method": {"name": "r²SCAN+rVV10", "program": "dft", "known_error": "On insulators without a U in our tests, it told rightly whether a magnet has a net moment or is an antiferromagnet in 124 of 135, missed measured ordered moments by 0.4 μB on average, and gave an order to 9 of 22 that really have none. Its competing phases and elements may have used any of our builds. Put on one zero, their energies agreed within 0.13 meV per atom in nine of ten, but about one magnetic run in fifty ended in another state."}, "notes": ["The moments are spins alone, and a site's is that within a sphere whose radius is about 0.4 of its atom's shortest bond.", "A label such as N1 counts that element's sites, in the structure's order.", "r²SCAN binds monovalent Cu in oxides too weakly against divalent Cu and the metal, by about 0.1 eV for each Cu atom in our test against measurement. So it makes Cu₂O unstable against CuO and Cu, though the real one is stable.", "Without a U, the gap in r²SCAN+rVV10 of a compound with moments on an open d shell can be several times too narrow."], "caution": "Some of these results are doubtful; see the notes after them.", "structure": {"cell": {"a": 7.085, "b": 10.464, "c": 10.822, "alpha": 93.69, "beta": 106.28, "gamma": 102.72}, "sites": [["N", "2i", 0.1393, 0.3098, 0.0205], ["N", "2i", 0.2515, 0.4572, 0.2439], ["H", "2i", 0.0154, 0.1231, 0.9165], ["H", "2i", 0.023, 0.1966, 0.7054], ["H", "2i", 0.097, 0.3798, 0.5794], ["H", "2i", 0.119, 0.8929, 0.5114], ["H", "2i", 0.1038, 0.5399, 0.6518], ["H", "2i", 0.2815, 0.4652, 0.4381], ["H", "2i", 0.33, 0.4932, 0.6688], ["H", "2i", 0.2853, 0.5926, 0.903], ["H", "2i", 0.3868, 0.7082, 0.0821], ["H", "2i", 0.3647, 0.0945, 1.0082], ["H", "2i", 0.3932, 0.9211, 0.2475], ["H", "2i", 0.3604, 0.1008, 0.7277], ["H", "2i", 0.4345, 0.7088, 0.4873], ["H", "2i", 0.405, 0.1522, 0.3005], ["H", "2i", 0.4526, 0.7847, 0.7831], ["H", "2i", 0.4547, 0.0821, 0.5933], ["Cu", "2i", 0.1349, 0.2638, 0.1946], ["C", "2i", 0.0071, 0.944, 0.5252], ["C", "2i", 0.0739, 0.2265, 0.9098], ["C", "2i", 0.0811, 0.2688, 0.792], ["C", "2i", 0.1231, 0.1139, 0.3958], ["C", "2i", 0.159, 0.4023, 0.7871], ["C", "2i", 0.171, 0.4552, 0.6639], ["C", "2i", 0.2158, 0.4394, 0.0181], ["C", "2i", 0.2279, 0.4879, 0.9037], ["C", "2i", 0.2359, 0.8905, 0.9065], ["C", "2i", 0.281, 0.5225, 0.1446], ["C", "2i", 0.3073, 0.524, 0.3628], ["C", "2i", 0.366, 0.6575, 0.1635], ["C", "2i", 0.3922, 0.6594, 0.3887], ["C", "2i", 0.4217, 0.729, 0.2871], ["C", "2i", 0.4038, 0.0042, 0.9815], ["C", "2i", 0.5057, 0.875, 0.3058], ["O", "2i", 0.0569, 0.9078, 0.8851], ["O", "2i", 0.1031, 0.2273, 0.363], ["O", "2i", 0.2383, 0.0514, 0.3662], ["O", "2i", 0.273, 0.7852, 0.8708], ["O", "2i", 0.4585, 0.2332, 0.267]], "relaxed_in": "r²SCAN+rVV10", "starting_structure": "a measured one from the Crystallography Open Database"}, "values": {"magnetic_order": "antiferromagnetic", "kind_of_order_is_decided_in_this_method": false, "net_moment_μB_per_formula_unit": 0.0, "site_moments_μB": {"N1": [0.06, -0.06], "N2": [0.05, -0.05], "Cu": [0.66, -0.66], "O1": [0.06, -0.06], "O2": [0.05, -0.05]}, "list_of_orders": [{"order": "spins opposed in all of the Cu–Cu pairs at 6.30 Å, all at 6.94 Å, none at 7.09 Å and none at 7.76 Å", "energy_meV_per_magnetic_atom": -0.5}, {"order": "spins opposed in all of the Cu–Cu pairs at 6.30 Å, none at 6.94 Å, none at 7.09 Å and all at 7.76 Å", "energy_meV_per_magnetic_atom": -0.4}, {"order": "spins opposed in none of the Cu–Cu pairs at 6.30 Å, all at 6.94 Å, all at 7.09 Å and none at 7.76 Å", "energy_meV_per_magnetic_atom": -0.4}, {"order": "spins opposed in none of the Cu–Cu pairs at 6.30 Å, none at 6.94 Å, all at 7.09 Å and all at 7.76 Å", "energy_meV_per_magnetic_atom": -0.4}, {"order": "the ground state's order (spins opposed in all of the Cu–Cu pairs at 6.30 Å, all at 6.94 Å, none at 7.09 Å and all at 7.76 Å)", "energy_meV_per_magnetic_atom": -0.3}, {"order": "parallel spins", "energy_meV_per_magnetic_atom": 0}]}, "ground_state": {"method": "r²SCAN+rVV10", "program": "dft", "energy_above_hull_meV_per_atom": 183}, "notes_on_the_results": {"notes": ["By their coarse meshes of k-points, the list's energies can be several meV off.", "The lowest orders that were compared lie within 1 meV per magnetic atom of each other, so in this method the crystal would order only below about 10 K, if at all, unless other pairs of spins couple more strongly.", "Its volume ends 7% smaller than in the measured structure from which it began. The calculation leaves out thermal and zero-point expansion.", "The magnetic order is undecided, since the lowest states are too close to rank with confidence. One of them has a net moment of 1.0 μB per formula unit, and the values are for another. Spins are opposed in all of the Cu–Cu pairs at 6.30 Å and in all at 6.94 Å. The spins form alternating (010) layers, 4.8 to 5.3 Å apart. With its spins parallel, the net moment is 1.00 μB per formula unit, which counts the spin outside the spheres too.", "This is the lowest state found from 17 collinear starts. The list's distances and energies, per Cu, are from rougher runs with fewer k-points, on the structure relaxed from parallel spins. With the full k-points, and relaxed only where that promised a gain, this state lies 0.3 meV per Cu below parallel spins. Relaxing this order promised next to no gain, so its structure is the one to which the parallel start relaxed. The order that is lowest in the list has no final run to set against this one, so the pattern of the opposed spins is in doubt. The gap depends on the order: in r²SCAN+rVV10 and on the same k-points, another state, with a net moment of 1.0 μB per formula unit, has a gap that is 0.14 eV narrower. The list leaves out further states, from −0.3 up."]}}